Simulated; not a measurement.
{"series": "Capture at the (0/-1) level of defects on a site of W in bulk 2H-WS₂", "what_changes": "the atom that is put in", "about": "These values are gathered from the members' own records, and the series may have further members that aren't given here. A pair of members is compared in the methods that have both. The methods disagree on it if two put it in opposite orders, each by more than any stated margin, and it's otherwise too close to tell if one is within that margin. Signs are counted likewise. A percentage is null where the mean size is within the margin. Agreement between methods doesn't show that they're right.", "quantities": [{"quantity": "the level above the valence band, in eV", "methods_and_checks": ["DFT, in supercells of 120 to 224 sites, with the screened hybrid HSE06, r²SCAN with 1/ε∞ of exact exchange (DD-r²SCAN), the middle-range hybrid HISS and plain r²SCAN. Each has its own band edges and its own curves, along the line between the two charges' minima. A small v is a vacancy. HSE06's levels passed their lab check, missing 55 measured ones, mostly in Si, Ge and GaN, by 0.13 eV on average (10% of the gap), while HISS's and r²SCAN's failed it. HSE06's differences within a host missed by 0.14 eV, nearly their own mean size, its only three in oxides were about 0.4 eV too shallow, and no gate oxide or silicon nitride was checked."], "members": [{"member": "v_W", "note": "Its own record has further notes.", "HSE06": 0.23, "DD-r²SCAN": 0.26, "HISS": 0.23}, {"member": "Ti_W", "HSE06": 0.14, "DD-r²SCAN": 0.2, "HISS": 0.11, "r²SCAN": 0.09}]}, {"quantity": "the mean of the two charges' relaxation energies, in eV", "methods_and_checks": ["DFT, in supercells of 120 to 224 sites, with the screened hybrid HSE06, r²SCAN with 1/ε∞ of exact exchange (DD-r²SCAN), the middle-range hybrid HISS and plain r²SCAN. Each has its own band edges and its own curves, along the line between the two charges' minima. A small v is a vacancy. These missed their lab check: 20 in HSE06, mostly in GaN, were too large by 0.17 eV on average (53% of their mean), as an offset and not a factor, though changes within a host were good to 28%."], "members": [{"member": "v_W", "note": "Its own record has further notes.", "HSE06": 0.08, "DD-r²SCAN": 0.07, "HISS": 0.09, "r²SCAN": 0.06}, {"member": "Ti_W", "HSE06": 0.01, "DD-r²SCAN": 0.01, "HISS": 0.01, "r²SCAN": 0.01}], "agreement": {"margin": 0.03, "all methods": {"on_each_member's_sign": {"agree": 1, "disagree": 0, "too_close_to_tell": 1}, "on_each_pair's_order": {"agree": 1, "disagree": 0}}, "DD-r²SCAN against HSE06": {"on_each_member's_sign": {"agree": 1, "disagree": 0, "too_close_to_tell": 1}, "on_each_pair's_order": {"agree": 1, "disagree": 0}, "mean_difference": -0.005, "mean_absolute_difference_as_percent_of_the_mean_size": 11.1, "mean_absolute_difference_in_changes_between_members_as_percent_of_their_mean_size": 14.3}, "HISS against HSE06": {"on_each_member's_sign": {"agree": 1, "disagree": 0, "too_close_to_tell": 1}, "on_each_pair's_order": {"agree": 1, "disagree": 0}, "mean_difference": 0.005, "mean_absolute_difference_as_percent_of_the_mean_size": 11.1, "mean_absolute_difference_in_changes_between_members_as_percent_of_their_mean_size": 14.3}, "r²SCAN against HSE06": {"on_each_member's_sign": {"agree": 1, "disagree": 0, "too_close_to_tell": 1}, "on_each_pair's_order": {"agree": 1, "disagree": 0}, "mean_difference": -0.01, "mean_absolute_difference_as_percent_of_the_mean_size": 22.2, "mean_absolute_difference_in_changes_between_members_as_percent_of_their_mean_size": 28.6}}}, {"quantity": "the classical barrier to capturing a hole, in eV, where the level is in the gap and the curves give one under 2.5", "methods_and_checks": ["DFT, in supercells of 120 to 224 sites, with the screened hybrid HSE06, r²SCAN with 1/ε∞ of exact exchange (DD-r²SCAN), the middle-range hybrid HISS and plain r²SCAN. Each has its own band edges and its own curves, along the line between the two charges' minima. A small v is a vacancy. These missed their lab check: half of 16 in HSE06 were 0.12 to 2.3 eV where the measured activation energy is under 0.09, so a high one doesn't show that the real capture is slow."], "members": [{"member": "v_W", "note": "Its own record has further notes. HSE06's is 0.1 to 0.4, by where the extension begins. r²SCAN's rests on an extended curve.", "HISS": 0.05, "r²SCAN": 0.01}, {"member": "Ti_W", "note": "HSE06's rests on an extended curve."}]}]}